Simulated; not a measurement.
{"formula": "Sc6As3PS2", "space_group": "C2/m", "property": "orbital make-up of the electronic states", "method": {"name": "r²SCAN, with Löwdin's projections of the states", "program": "our DFT code", "known_error": "In our tests on 61 crystals, our DFT code and VASP agreed within 0.05 eV on a centre and 1 point on a share nine times in ten, but another choice of orbitals often changes a share by 10 to 60% of itself, and typically moves a centre by 0.1 eV, or by 0.3 for an early metal's d and 0.7 for a metal's p."}, "notes": ["Our DFT code projects the states on free atoms' orbitals, made orthogonal by Löwdin's method, and our own script averages over energy, so counts and shares are approximate.", "A shell's centre is the mean energy of the middle 80% of its filled states, over all its element's atoms, and its marks are the means around their 10% and 90% points. Its count includes its share of the bonds, so a formally empty shell has one too.", "Energies are from the Fermi level, and states are counted down to −17 eV. A shell may have gaps between its marks, so its centre is a mean and needn't be a level. Weight in a distant band can pull a mark far out, and the centre too.", "Densities of states are of both spins, and are converged to about 5%, except beside narrow peaks and in dips. Those at the Fermi level are averaged over about 0.1 eV, so beside a steep edge they take in its tail.", "The rest of the states lies in shells that aren't named, such as most elements' outer s, or in no orbital, as between the atoms. Most metals' empty p shells aren't projected on, so their neighbours' counts and shares take in part of that weight.", "The d shell of Sc is wide enough to take in part of the neighbours' states, so its weight in the filled states and at the Fermi level can be too high."], "values": {"filled_shells": {"Sc 3d": {"electrons_per_atom": 1.8, "centre_eV": -3.33, "lower_mark_eV": null, "upper_mark_eV": -0.7}, "As 4s": {"electrons_per_atom": 1.6, "centre_eV": -11.43, "lower_mark_eV": -12.0, "upper_mark_eV": -10.4}, "As 4p": {"electrons_per_atom": 4.1, "centre_eV": -3.26, "lower_mark_eV": -5.1, "upper_mark_eV": -2.0}, "P 3p": {"electrons_per_atom": 4.1, "centre_eV": -3.4, "lower_mark_eV": -5.0, "upper_mark_eV": -2.2}, "S 3p": {"electrons_per_atom": 4.8, "centre_eV": -5.21, "lower_mark_eV": -6.2, "upper_mark_eV": -3.6}}, "states_at_the_fermi_level_per_eV_per_atom": 0.29, "mean_states_per_eV_per_atom_in_ranges_from_the_fermi_level": {"−1.5 to 0 eV": 0.14, "−0.3 to 0 eV": 0.25, "0 to 0.3 eV": 0.34, "0 to 1.5 eV": 0.69}, "shares_at_the_fermi_level_percent": {"Sc 3d": 83, "As 4p": 6, "S 3p": 3, "P 3p": 2, "the rest": 6}, "states_at_the_fermi_level_per_eV_per_atom_of_its_element": {"Sc 3d": 0.47, "As 4s": 0.002, "As 4p": 0.07, "P 3p": 0.057, "S 3p": 0.051}}, "structure": {"cell": {"a": 16.541, "b": 3.793, "c": 7.586, "beta": 103.28}, "sites": [["Sc", "4i", 0.1638, 0, 0.582], ["Sc", "4i", 0.1659, 0, 0.0836], ["Sc", "4i", 0.4999, 0, 0.2565], ["As", "2a", 0, 0, 0], ["As", "4i", 0.3321, 0, 0.667], ["P", "2c", 0, 0, 0.5], ["S", "4i", 0.3324, 0, 0.1644]], "relaxed_in": "r²SCAN", "starting_structure": "a calculated one from the Alexandria database"}, "ground_state": {"method": "r²SCAN", "program": "our DFT code", "energy_above_hull_meV_per_atom": 8, "magnetic_order": "none"}, "notes_on_the_results": {"notes": ["Part of Sc 3d lies far down, among the s bands, which pull its lower mark down to −8.4 eV, so that isn't given as a value.", "Within 1.5 eV of the Fermi level the density of states, per eV and atom and averaged over about 0.1 eV, is highest (1.33) at the upper end of that range. Within 1.5 eV of the Fermi level it is lowest (0.077) at −1.15 eV."]}, "run_times": {"this_property": ["Our DFT code, r²SCAN single point with density of states (12 atoms, 500 k-points, 2,916-point k-mesh for the density of states): 90 s on 16 vCPUs (AMD EPYC)."]}}